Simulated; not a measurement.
{"formula": "K2CdP2O7", "space_group": "C2/c", "property": "Seebeck coefficient against doping and temperature", "of": {"carriers": "electrons"}, "method": {"name": "Boltzmann equation at a constant relaxation time, on HSE06's bands with spin–orbit coupling, as our own script fitted them to its levels and r²SCAN's", "program": "The DFT code and BoltzTraP2 26.3.1", "known_error": "In our only tests with gaps over 1 eV in r²SCAN, on three oxides and TiCoSb, whose gaps reach 2.2 eV, it fell short of all 14 measured coefficients, typically by a third. Our checks add no k-points between the lines that a note describes, so a value can occasionally be off by several times what they show, above all where many bands cross near an edge, as in a supercell."}, "notes": ["Each mass is that of one parabolic band with as many electrons and the same conductivity or Seebeck coefficient.", "The values without an axis are for grains of all orientations side by side. In so low a symmetry the axes are the conductivity's principal ones, which are found anew at each doping and temperature.", "While one sign of carrier conducts, the coefficient depends on how the relaxation time changes with energy, and not on its length. The second set of values has scattering in proportion to the density of states, which in doped crystals missed measurements by more, nearly always falling short, and sometimes had the wrong sign.", "The highest power factor is sought among the dopings of 10¹⁷ to 10²¹ per cm³ that give the coefficient the carriers' own sign, and leave the Fermi level within 0.5 eV of the gap.", "Doping only moves the Fermi level in the static crystal's bands, which is crude at 10²¹ per cm³. Phonon drag and polarons are left out, and whether the crystal can be so doped or so heated isn't calculated.", "The remaining notes are on the crystal's structure and ground state.", "The gap in r²SCAN is typically 20 to 30% too narrow, by our tests."], "caution": "Some of these results are doubtful; see the notes after them.", "structure": {"cell": {"a": 9.766, "b": 5.56, "c": 12.806, "beta": 106.88}, "sites": [["K", "8f", 0.1497, 0.2073, 0.668], ["Cd", "4c", 0.25, 0.25, 0], ["P", "8f", 0.027, 0.2828, 0.3699], ["O", "4e", 0, 0.1554, 0.25], ["O", "8f", 0.1048, 0.4818, 0.8654], ["O", "8f", 0.1123, 0.0957, 0.4467], ["O", "8f", 0.1241, 0.3219, 0.1215]], "relaxed_in": "r²SCAN", "starting_structure": "a measured one from the Crystallography Open Database"}, "values": {"net_doping_per_cm3": [1e+18, 1e+19, 1e+20, 1e+21], "seebeck_coefficient_microvolt_per_K": {"300 K": [-407, -216, -70, null], "600 K": [-497, -301, -126, null], "900 K": [-550, -353, -168, null]}, "seebeck_coefficient_with_scattering_by_density_of_states_microvolt_per_K": {"300 K": [-362, -175, -45, null], "600 K": [-450, -255, -89, null], "900 K": [-500, -304, -124, null]}, "seebeck_coefficient_by_axis_microvolt_per_K": {"best conducting": {"300 K": [-407, -216, -70, null], "600 K": [-498, -302, -127, null], "900 K": [-551, -354, -170, null]}, "second": {"300 K": [-407, -216, -70, null], "600 K": [-497, -301, -126, null], "900 K": [-550, -354, -169, null]}, "third": {"300 K": [-406, -216, -69, null], "600 K": [-496, -300, -124, null], "900 K": [-547, -350, -164, null]}}, "conductivity_over_relaxation_time_1e18_per_ohm_m_s": {"300 K": [0.054, 0.54, 5.2, null], "600 K": [0.053, 0.53, 5.1, null], "900 K": [0.051, 0.51, 5.0, null]}, "conductivity_over_relaxation_time_by_axis_1e18_per_ohm_m_s": {"best conducting": {"300 K": [0.057, 0.57, 5.5, null], "600 K": [0.056, 0.56, 5.4, null], "900 K": [0.054, 0.54, 5.3, null]}, "second": {"300 K": [0.053, 0.53, 5.1, null], "600 K": [0.052, 0.52, 5.1, null], "900 K": [0.051, 0.51, 4.9, null]}, "third": {"300 K": [0.053, 0.52, 5.0, null], "600 K": [0.051, 0.51, 4.9, null], "900 K": [0.049, 0.49, 4.7, null]}}, "fermi_level_above_the_conduction_band_bottom_eV": {"300 K": [-0.06, 0.01, 0.15, null], "600 K": [-0.17, -0.04, 0.13, null], "900 K": [-0.3, -0.12, 0.11, null]}, "conductivity_mass_in_electron_masses": {"300 K": [0.52, 0.52, 0.54, null], "600 K": [0.53, 0.53, 0.55, null], "900 K": [0.55, 0.55, 0.57, null]}, "seebeck_mass_in_electron_masses": {"300 K": [0.51, 0.51, 0.52, null], "600 K": [0.51, 0.51, 0.52, null], "900 K": [0.52, 0.52, 0.52, null]}, "highest_power_factor_over_relaxation_time_1e10_W_per_m_K2_s": {"300 K": 3.0, "600 K": 8.2, "900 K": 14}, "doping_at_that_power_factor_per_cm3": {"300 K": 3e+19, "600 K": 9e+19, "900 K": 1e+20}, "seebeck_coefficient_at_that_power_factor_microvolt_per_K": {"300 K": -132, "600 K": -136, "900 K": -141}, "gap_of_these_bands_eV": 5.91}, "ground_state": {"method": "r²SCAN", "program": "dft", "energy_above_hull_meV_per_atom": 0, "magnetic_order": "none"}, "notes_on_the_results": {"notes": ["The bands are r²SCAN's, corrected by a fit to HSE06's own levels at 36 k-points. Near the edges the fit misses a point that is left out of it by about 1 meV, on average.", "The bands have a gap of 5.91 eV, against a gap of 4.76 eV in r²SCAN with spin–orbit coupling.", "The sums count the calculated bands' states within 1.2 eV of the band edges, with BoltzTraP2's limit on the Fermi function's argument (fd._FD_XMAX) set to 60. For the second set, our script finds the mean squared velocity at each energy in bins of 0.005 meV, on up to eight randomly shifted k-meshes.", "BoltzTraP2 interpolated the bands from 627 k-points that symmetry leaves distinct, and misses further points near the edges by about 1 meV. The crystal's lattice planes lie up to 12.3 Å apart, so each k-point near a band edge was put on a line of 16 across the zone, at right angles to those planes. As a check, the sums were repeated with lines of half as many, and with a Fourier series that is smoother from one line to the next, each time with other random shifts. That changes the given tables of Seebeck coefficients and conductivities by 1% or less, with a coefficient's size taken as at least 86 μV/K and at most 500.", "A null Seebeck coefficient at one doping is where the Fermi level would lie over 0.5 eV beyond the gap, which wasn't calculated."]}, "run_times": {"this_property": ["r²SCAN+SOC single point with band energies, 6 runs (24 atoms, 32 k-points): from 16 s (bands at 6 k-points) to 47 s (bands at 65 k-points) on 16 vCPUs (AMD EPYC), summing to 2.8 min.", "Gaussian-process model of a hybrid's correction to the bands, 3 runs: 1 to 2 s each on 4 vCPUs, summing to 5 s.", "HSE06+SOC single point with band energies, 4 runs (24 atoms, 15 k-points, light settings): from 58 s (bands at 6 k-points) to 79 s (bands at 9 k-points) on 32 vCPUs, summing to 4.4 min.", "r²SCAN+SOC single point with band energies, 6 runs (24 atoms, 32 k-points): from 56 s (bands at 84 k-points) to 3.2 min (bands at 85 k-points) on 16 vCPUs (Intel Xeon), summing to 11 min.", "BoltzTraP2, band interpolation and Boltzmann transport, 3 runs (24 atoms, 14 bands): from 14 s (319 irreducible k-points) to 24 s (627 irreducible k-points) on 4 vCPUs (AMD EPYC), summing to 61 s.", "Together these used 6.2 vCPU-hours."]}}